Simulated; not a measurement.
{"kind": "a ferroelectric domain wall's energy and its barrier to moving", "material": "HfO₂", "phase": "the polar orthorhombic phase (Pca2₁), with its long axis a, its polar and spacer layers of oxygen stacked along b, and its polar axis c. Its non-polar parent is taken as the cubic fluorite", "condition": "a bulk crystal strained across its polar axis, by −2% in both directions, with c relaxed, as in a film", "wall": "180° wall on (010), with the tetragonal pattern kept and the polar layers shifted by half a cell", "domains": "B is A under the operation (a,−b,−c) about a cation's site of the cubic fluorite. The tetragonal pattern is the oxygen columns' alternating shift along a.", "route": "As the wall moves, each oxygen stays within its own tetrahedron of cations.", "method": "Plane-wave PAW DFT at 0 K, with no applied field and no zero-point energy, in our DFT code, whose builds are named with the runs below. The main method is r²SCAN+rVV10, on whose forces the structures were relaxed. The periodic cell has 132 sites and two walls, and is 54 Å long. Its first two vectors are the single domain's, and its third was free, under that domain's own stress, so that the energies are enthalpies. The two domains were joined at a plane and relaxed, from 1 start. The learned potential PET-MAD then relaxed 15 shaken or shifted copies of one wall, and found no other low form that passed our tests. The step is a climbing elastic band of 7 images, on which one wall moves by 4.92 Å to its next like place, everywhere at once. PET-MAD relaxed 6 starting paths, and DFT 1 of them, with steps that the potential proposed. For those starts and steps, a rough term for long-range electric fields was added to the potential. All that was done again in r²SCAN and PBEsol, each from its own relaxed crystal. The values in LDA and HSE06 are single points on the main method's structures, stretched to each one's own lattice, which tend to agree better than separate relaxations would. Our DFT code's energies are on a 4×4×1 k-mesh through Γ, where the relaxations had it shifted, at a cutoff of 540 eV (510 in HSE06). Its search for lower electronic states was on for each of those points, which were closed shells, without spin. A real wall moves far more easily, by small nuclei and with the help of heat.", "numerical_checks": "In a few early wurtzites and PbTiO₃, VASP's wall energies and barriers on the same structures lay within 3% of these. In 19 walls a search three times as wide changed no energy by over 0.1%, and lowered no barrier by over 3.4 mJ/m² (7%). In short cells of 17 wurtzites and PbTiO₃ the RPA's wall energies lay 3 to 14% over r²SCAN's, and its barriers within 9%. In AgI, CuI and CuBr its energies were 25 to 290% higher, and its barriers up to 41%. In nine fluorites its energies lay within 3%, but for the Pbca wall's, which were about 10 mJ/m² (35 to 71%) lower, and its barriers were up to 54% higher. In longer cells GaN's values moved by under 1%, and the energy and barrier of PbTiO₃'s 90° wall by 1.5 and 11%.", "series": ["The 180° wall on (010), with the tetragonal pattern kept and the polar layers shifted by half a cell, moving so that each oxygen stays within its own tetrahedron of cations, in bulk HfO₂ that is strained across its polar axis, changing the biaxial strain"], "lab_check": "No measured wall energy, barrier or binding energy was found for HfO₂ or ZrO₂, so these values are unchecked. Of the first twelve 180° walls calculated in Hf₀.₅Zr₀.₅O₂, the main method's lowest is the one that is locally Pbca, which is the one that has been imaged (PMC8814215). That is a weak test, since earlier calculations agree. A preprint's line scans find more La at two of HfO₂'s walls than in the domains (arXiv:2603.15041), and our mark, set beforehand, was that La paired with a vacancy binds by over 0.05 eV at more than half of the walls. It does so at four of the six that were calculated, one of them by only 0.07 eV, and the other two give no binding, since the vacancy hops. That too is weak, as it tests only a sign, and our rule for telling a hop was settled after those runs.", "wall_energy_mJ_per_m2": {"r²SCAN+rVV10": 455.7, "r²SCAN": 436.6, "PBEsol": 416.3, "LDA": 430.0, "HSE06": 406.1}, "barrier_to_one_step_mJ_per_m2": {"r²SCAN+rVV10": 130.6, "r²SCAN": 125.1, "PBEsol": 119.8, "LDA": 108.8, "HSE06": 118.0}, "agreement": "The methods agree on the sign of the wall's energy, and span 11% of the largest value. The methods agree on the sign of the barrier, and span 17% of the largest value.", "frame": "The wall lies in the xy plane, with the domain A above it and B below, and a step moves it upwards, so that B grows. From the non-polar parent, A's cations are shifted against its anions towards +x, and B's towards −x, and at a 90° wall both towards +z as well. A row is a line of atoms along x.", "in_r²SCAN+rVV10": {"single_domain": {"lattice_Å": {"a": 5.127, "b": 4.917, "c": 5.111}, "tensile_stress_GPa": {"a": -11.0, "b": -10.3, "c": 0.0}, "change_of_polarisation_as_the_wall_passes_by_Berry_phases_µC_per_cm2": 120.4}, "expansion_across_the_wall_pm": 9, "offset_of_A's_cation_lattice_from_B's_along_x_and_y_pm": [-3, 0], "rows_across_the_wall": {"columns": "element, height above the wall (Å), shift along x (Å) from the middle of its four cations in the cubic parent", "rows": ["O -8.6 0.588", "O -8.6 0.594", "O -6.1 0.007", "O -6.1 0.005", "O -3.7 0.472", "O -3.7 0.546", "O -1.2 0.067", "O -1.2 -0.047", "O 1.2 -0.067", "O 1.2 0.047", "O 3.7 -0.471", "O 3.7 -0.545", "O 6.1 -0.007", "O 6.1 -0.005", "O 8.6 -0.589", "O 8.6 -0.595"]}, "bonds_and_charges": {"about": "An ion's neighbours are the counter-ions within 1.27 times the mean of its three shortest bonds.", "in_a_domain": {"Hf": {"ions_by_number_of_neighbours": {"7": 4}, "shortest_mean_longest_bond_Å": [2.009, 2.125, 2.198], "least_and_most_Bader_charge": [2.73, 2.73]}, "O": {"least_and_most_Bader_charge": [-1.37, -1.36]}}, "within_2.9_Å_of_the_wall": {"Hf": {"ions_by_number_of_neighbours": {"7": 4, "8": 2}, "shortest_mean_longest_bond_Å": [2.009, 2.158, 2.351], "least_and_most_Bader_charge": [2.73, 2.74]}, "O": {"least_and_most_Bader_charge": [-1.38, -1.36]}}, "the_same_at_the_top_of_the_step": {"Hf": {"ions_by_number_of_neighbours": {"8": 6}, "shortest_mean_longest_bond_Å": [2.024, 2.205, 2.561], "least_and_most_Bader_charge": [2.73, 2.75]}, "O": {"least_and_most_Bader_charge": [-1.38, -1.35]}}}, "step": {"wall's_area_in_the_cell_Å2": 26.2, "images'_energies_meV": [0, 46, 140, 200, 213, 199, 141, 47, 0], "share_of_the_step's_dipole_by_formal_charges": [0.0, 0.11, 0.24, 0.37, 0.5, 0.63, 0.76, 0.89, 1.0], "furthest_move": "O, by 0.83 Å", "order": "The cell's 4 moving rows go one after another.", "field_that_would_tilt_every_image_below_the_start_to_first_order_MV_per_cm": 5.9}}, "in_r²SCAN": {"lattice_Å": {"a": 5.141, "b": 4.929, "c": 5.124}, "tensile_stress_GPa": {"a": -10.6, "b": -10.3, "c": 0.0}, "change_of_polarisation_as_the_wall_passes_by_Berry_phases_µC_per_cm2": 117.5}, "in_PBEsol": {"lattice_Å": {"a": 5.124, "b": 4.917, "c": 5.111}, "tensile_stress_GPa": {"a": -10.5, "b": -9.8, "c": 0.0}, "change_of_polarisation_as_the_wall_passes_by_Berry_phases_µC_per_cm2": 120.9}, "band_edges": {"about": "On the k-mesh, with the potentials lined up in the middles of the domains.", "r²SCAN+rVV10": {"gap_of_a_single_domain_eV": 4.966, "gap_of_the_cell_with_walls_eV": 4.896, "shifts_of_its_valence_and_conduction_edges_eV": [0.07, 0.0]}, "HSE06": {"gap_of_a_single_domain_eV": 6.106, "gap_of_the_cell_with_walls_eV": 6.028, "shifts_of_its_valence_and_conduction_edges_eV": [0.08, 0.0]}}, "structure_in_r²SCAN+rVV10": {"about": "The atoms within 5.5 Å of the plane where the domains were joined, in Å.", "cell": [[5.111, 0.0, 0.0], [0.0, 5.127, 0.0], [0.0, 0.0, 54.272]], "atoms": ["Hf 0.014 0.160 -5.038", "Hf 2.570 2.404 -5.038", "O 1.799 0.718 -4.023", "O 4.354 1.845 -4.023", "O 1.873 3.266 -3.386", "O 4.428 4.425 -3.386", "Hf 0.084 2.687 -2.405", "Hf 2.640 -0.123 -2.405", "O 1.388 1.427 -1.298", "O 3.944 1.137 -1.298", "O 1.274 4.061 -1.170", "O 3.829 3.629 -1.170", "Hf 0.002 0.048 0.008", "Hf 2.558 2.515 0.008", "O 1.172 1.137 1.315", "O 3.727 1.427 1.315", "O 1.286 3.628 1.187", "O 3.842 4.061 1.187", "Hf -0.080 2.686 2.421", "Hf 2.476 -0.124 2.421", "O 0.762 1.844 4.040", "O 3.318 0.718 4.040", "O 0.688 4.424 3.403", "O 3.243 3.265 3.403", "Hf -0.009 0.159 5.055", "Hf 2.546 2.404 5.055"]}, "run_times": ["r²SCAN+rVV10 relaxation of the unit cell in our DFT code, with starts or steps proposed by the learned potential PET-MAD, and its Berry phases, 2 runs (12 atoms): 73 to 84 s each on 8 vCPUs (AMD EPYC).", "r²SCAN+rVV10 relaxations and elastic bands of a clean wall in our DFT code, with starts or steps proposed by the learned potential PET-MAD and a rough term for long-range fields (132 atoms): 3,845 s on 16 vCPUs (AMD EPYC).", "r²SCAN+rVV10 single points in our DFT code, with a search for lower electronic states (132 atoms): 1,968 s on 16 vCPUs (Intel Xeon).", "LDA relaxation of the unit cell in our DFT code, with starts or steps proposed by the learned potential PET-MAD, and its Berry phases, 2 runs (12 atoms): 55 to 128 s each on 8 vCPUs (AMD EPYC).", "LDA single points in our DFT code, with a search for lower electronic states (132 atoms): 357 s on 16 vCPUs (AMD EPYC).", "HSE06 relaxation of the unit cell in our DFT code, with starts or steps proposed by the learned potential PET-MAD, 2 runs (12 atoms): 63 to 91 s each on 8 vCPUs (AMD EPYC, Intel Xeon).", "HSE06 single points in our DFT code, with a search for lower electronic states (132 atoms): 165 s on one H200.", "r²SCAN relaxation of the unit cell in our DFT code, with starts or steps proposed by the learned potential PET-MAD, and its Berry phases, 2 runs (12 atoms): 61 to 83 s each on 8 vCPUs (AMD EPYC).", "r²SCAN relaxations and elastic bands of a clean wall in our DFT code, with starts or steps proposed by the learned potential PET-MAD and a rough term for long-range fields (132 atoms): 6,372 s on 16 vCPUs (AMD EPYC).", "r²SCAN single points in our DFT code, with a search for lower electronic states (132 atoms): 1,297 s on 16 vCPUs (AMD EPYC).", "PBEsol relaxation of the unit cell in our DFT code, with starts or steps proposed by the learned potential PET-MAD, and its Berry phases, 2 runs (12 atoms): 63 to 74 s each on 8 vCPUs (AMD EPYC).", "PBEsol relaxations and elastic bands of a clean wall in our DFT code, with starts or steps proposed by the learned potential PET-MAD and a rough term for long-range fields (132 atoms): 4,413 s on 16 vCPUs (AMD EPYC).", "PBEsol single points in our DFT code, with a search for lower electronic states (132 atoms): 377 s on 16 vCPUs (AMD EPYC)."]}